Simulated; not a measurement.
{"series": "Defects between the atoms in GaN, at a charge of −1, as scatterers of heat", "what_changes": "the guest", "about": "These values are gathered from the members' own records, and the series may have further members that aren't given here. A pair of members is compared in the methods that have both. The methods disagree on it if two put it in opposite orders, each by more than any stated margin, and it's otherwise too close to tell if one is within that margin. Signs are counted likewise. A percentage is null where the mean size is within the margin. Agreement between methods doesn't show that they're right.", "quantities": [{"quantity": "the thermal resistivity that 1e20 defects per cm³ add at 300 K, in m K/kW", "methods_and_checks": ["Each value is from VASP's force constants in that method, our T-matrix for one defect, and phono3py's Boltzmann equation, with our own sum over the three lowest branches. HSE06 and PBEsol take part of their force constants from r²SCAN, so the three aren't independent. Scattering by free carriers is left out, and for dopants that give them the measured added resistivity is typically four times r²SCAN's. For other impurities r²SCAN's is typically off by a factor of 1.6, either way. Both missed our pass mark of 1.5. Defects nearly always lower the conductivity, so the tally of signs says little here."], "members": [{"member": "H", "r²SCAN": 2.23, "HSE06": 2.2, "PBEsol": 2.26}, {"member": "F", "r²SCAN": 2.05, "HSE06": 1.88, "PBEsol": 2.09}], "agreement": {"all methods": {"on_each_member's_sign": {"agree": 2, "disagree": 0}, "on_each_pair's_order": {"agree": 1, "disagree": 0}}, "HSE06 against r²SCAN": {"on_each_member's_sign": {"agree": 2, "disagree": 0}, "on_each_pair's_order": {"agree": 1, "disagree": 0}, "mean_difference": -0.1, "mean_absolute_difference_as_percent_of_the_mean_size": 4.7, "mean_absolute_difference_in_changes_between_members_as_percent_of_their_mean_size": 77.8}, "PBEsol against r²SCAN": {"on_each_member's_sign": {"agree": 2, "disagree": 0}, "on_each_pair's_order": {"agree": 1, "disagree": 0}, "mean_difference": 0.035, "mean_absolute_difference_as_percent_of_the_mean_size": 1.6, "mean_absolute_difference_in_changes_between_members_as_percent_of_their_mean_size": 5.6}}}, {"quantity": "the fall in the conductivity, as a mean over directions, at 300 K with 1e20 defects per cm³, in per cent", "methods_and_checks": ["Each value is from VASP's force constants in that method, our T-matrix for one defect, and phono3py's Boltzmann equation, with our own sum over the three lowest branches. HSE06 and PBEsol take part of their force constants from r²SCAN, so the three aren't independent. Scattering by free carriers is left out, and for dopants that give them the measured added resistivity is typically four times r²SCAN's. For other impurities r²SCAN's is typically off by a factor of 1.6, either way. Both missed our pass mark of 1.5. Defects nearly always lower the conductivity, so the tally of signs says little here."], "members": [{"member": "H", "r²SCAN": 34.5, "HSE06": 34.0, "PBEsol": 33.2}, {"member": "F", "r²SCAN": 32.7, "HSE06": 30.6, "PBEsol": 31.6}], "agreement": {"margin": 1.0, "all methods": {"on_each_member's_sign": {"agree": 2, "disagree": 0}, "on_each_pair's_order": {"agree": 1, "disagree": 0}}, "HSE06 against r²SCAN": {"on_each_member's_sign": {"agree": 2, "disagree": 0}, "on_each_pair's_order": {"agree": 1, "disagree": 0}, "mean_difference": -1.3, "mean_absolute_difference_as_percent_of_the_mean_size": 3.9, "mean_absolute_difference_in_changes_between_members_as_percent_of_their_mean_size": 88.9}, "PBEsol against r²SCAN": {"on_each_member's_sign": {"agree": 2, "disagree": 0}, "on_each_pair's_order": {"agree": 1, "disagree": 0}, "mean_difference": -1.2, "mean_absolute_difference_as_percent_of_the_mean_size": 3.6, "mean_absolute_difference_in_changes_between_members_as_percent_of_their_mean_size": 11.1}}}]}